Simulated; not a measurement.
{"formula": "C13H10BrN3O2", "space_group": "P-1", "property": "electric field gradients and quadrupole couplings", "method": {"name": "r²SCAN+rVV10", "program": "dft", "known_error": "In our tests on 74 crystals, 83 quadrupole couplings of various elements lay typically 10% from the measured ones, and within 25% four times in five, though small ones can be far off."}, "notes": ["The gradients are for atoms at rest. Vzz is the tensor's principal value of largest size. A coupling is the size of eQVzz/h, for the isotope's tabulated quadrupole moment Q (Stone, IAEA, INDC(NDS)-0833, 2021). A site's number counts its element's sites in the structure's order.", "Our tests had no ²H, and no ¹⁴N in a molecule. Where water or a CH₃, NH₃ or NH₄ group turns, a measured coupling is an average, and can be far smaller.", "The remaining notes are on the crystal's structure and ground state.", "In a crystal of molecules, the gap in r²SCAN+rVV10 was typically 35 to 45% narrower than by G₀W₀ in our tests."], "caution": "Some of these results are doubtful; see the notes after them.", "structure": {"cell": {"a": 7.358, "b": 7.834, "c": 11.07, "alpha": 72.72, "beta": 84.94, "gamma": 74.43}, "sites": [["C", "2i", -0.015, 0.1157, 0.3246], ["C", "2i", 0.0391, 0.0261, 0.7201], ["C", "2i", 0.0768, 0.7037, 0.748], ["C", "2i", 0.1225, 0.9933, 0.8341], ["C", "2i", 0.1595, 0.6649, 0.8656], ["C", "2i", 0.1831, 0.8095, 0.9101], ["C", "2i", 0.2177, 0.4816, 0.9465], ["C", "2i", 0.2653, 0.7661, 0.0319], ["C", "2i", 0.3166, 0.5901, 0.1068], ["C", "2i", 0.329, 0.2609, 0.1145], ["C", "2i", 0.4169, 0.3281, 0.6229], ["C", "2i", 0.4028, 0.1617, 0.2417], ["C", "2i", 0.4905, 0.1338, 0.6138], ["H", "2i", 0.0581, 0.5915, 0.7158], ["H", "2i", 0.0542, 0.0847, 0.4137], ["H", "2i", 0.1403, 0.1062, 0.8656], ["H", "2i", 0.2866, 0.8777, 0.0637], ["H", "2i", 0.3146, 0.3321, 0.7002], ["H", "2i", 0.3488, 0.4159, 0.5342], ["H", "2i", 0.3802, 0.0798, 0.5907], ["H", "2i", 0.3774, 0.5471, 0.1996], ["H", "2i", 0.3964, 0.8784, 0.4564], ["H", "2i", 0.469, 0.6169, 0.3612], ["O", "2i", 0.4291, 0.2384, 0.3171], ["O", "2i", 0.4345, 0.9802, 0.2627], ["N", "2i", 0.2114, 0.3225, 0.9288], ["N", "2i", 0.2813, 0.1867, 0.0334], ["N", "2i", 0.2908, 0.4496, 0.0636], ["Br", "2i", 0.0505, 0.7255, 0.3817]], "relaxed_in": "r²SCAN+rVV10", "starting_structure": "a measured one from the Crystallography Open Database"}, "values": {"sites": {"C1": {"Vzz_1e21_V_per_m2": 2.57, "asymmetry": 0.3}, "C2": {"Vzz_1e21_V_per_m2": -3.61, "asymmetry": 0.62}, "C3": {"Vzz_1e21_V_per_m2": 2.91, "asymmetry": 0.15}, "C4": {"Vzz_1e21_V_per_m2": 2.88, "asymmetry": 0.37}, "C5": {"Vzz_1e21_V_per_m2": 2.08, "asymmetry": 0.55}, "C6": {"Vzz_1e21_V_per_m2": 2.8, "asymmetry": 0.08}, "C7": {"Vzz_1e21_V_per_m2": -2.38, "asymmetry": 0.21}, "C8": {"Vzz_1e21_V_per_m2": 2.91, "asymmetry": 0.43}, "C9": {"Vzz_1e21_V_per_m2": -3.41, "asymmetry": 0.2}, "C10": {"Vzz_1e21_V_per_m2": 2.03, "asymmetry": 0.55}, "C11": {"Vzz_1e21_V_per_m2": 0.79, "asymmetry": 0.52}, "C12": {"Vzz_1e21_V_per_m2": 2.78, "asymmetry": 0.93}, "C13": {"Vzz_1e21_V_per_m2": 5.12, "asymmetry": 0.06}, "H1": {"Vzz_1e21_V_per_m2": 2.83, "asymmetry": 0.06, "isotope": "2H", "quadrupole_coupling_size_MHz": 0.196, "highest_NQR_line_MHz": 0.15}, "H2": {"Vzz_1e21_V_per_m2": 2.89, "asymmetry": 0.06, "isotope": "2H", "quadrupole_coupling_size_MHz": 0.2, "highest_NQR_line_MHz": 0.153}, "H3": {"Vzz_1e21_V_per_m2": 2.67, "asymmetry": 0.07, "isotope": "2H", "quadrupole_coupling_size_MHz": 0.185, "highest_NQR_line_MHz": 0.142}, "H4": {"Vzz_1e21_V_per_m2": 2.66, "asymmetry": 0.07, "isotope": "2H", "quadrupole_coupling_size_MHz": 0.183, "highest_NQR_line_MHz": 0.141}, "H5": {"Vzz_1e21_V_per_m2": 2.74, "asymmetry": 0.04, "isotope": "2H", "quadrupole_coupling_size_MHz": 0.189, "highest_NQR_line_MHz": 0.144}, "H6": {"Vzz_1e21_V_per_m2": 2.86, "asymmetry": 0.02, "isotope": "2H", "quadrupole_coupling_size_MHz": 0.198, "highest_NQR_line_MHz": 0.149}, "H7": {"Vzz_1e21_V_per_m2": 2.73, "asymmetry": 0.07, "isotope": "2H", "quadrupole_coupling_size_MHz": 0.188, "highest_NQR_line_MHz": 0.145}, "H8": {"Vzz_1e21_V_per_m2": 2.86, "asymmetry": 0.08, "isotope": "2H", "quadrupole_coupling_size_MHz": 0.198, "highest_NQR_line_MHz": 0.152}, "H9": {"Vzz_1e21_V_per_m2": 2.71, "asymmetry": 0.07, "isotope": "2H", "quadrupole_coupling_size_MHz": 0.187, "highest_NQR_line_MHz": 0.144}, "H10": {"Vzz_1e21_V_per_m2": 2.84, "asymmetry": 0.02, "isotope": "2H", "quadrupole_coupling_size_MHz": 0.196, "highest_NQR_line_MHz": 0.148}, "O1": {"Vzz_1e21_V_per_m2": -14.9, "asymmetry": 0.06, "isotope": "17O", "quadrupole_coupling_size_MHz": 9.19, "highest_NQR_line_MHz": 2.76}, "O2": {"Vzz_1e21_V_per_m2": 15.1, "asymmetry": 0.36, "isotope": "17O", "quadrupole_coupling_size_MHz": 9.38, "highest_NQR_line_MHz": 2.75}, "N1": {"Vzz_1e21_V_per_m2": -8.62, "asymmetry": 0.54, "isotope": "14N", "quadrupole_coupling_size_MHz": 4.26, "highest_NQR_line_MHz": 3.77}, "N2": {"Vzz_1e21_V_per_m2": -10.1, "asymmetry": 0.15, "isotope": "14N", "quadrupole_coupling_size_MHz": 5.0, "highest_NQR_line_MHz": 3.94}, "N3": {"Vzz_1e21_V_per_m2": -3.56, "asymmetry": 0.2, "isotope": "14N", "quadrupole_coupling_size_MHz": 1.76, "highest_NQR_line_MHz": 1.41}, "Br": {"Vzz_1e21_V_per_m2": 73.5, "asymmetry": 0.11, "Vzz_axis": "towards a neighbouring C", "isotope": "79Br", "quadrupole_coupling_size_MHz": 549, "highest_NQR_line_MHz": 275}}}, "ground_state": {"method": "r²SCAN+rVV10", "program": "dft", "energy_above_hull_meV_per_atom": 290, "magnetic_order": "none"}, "notes_on_the_results": {"notes": ["By Löwdin's projections, Br's p orbital along the axis of Vzz holds 1.21 electrons, and the two across it 1.94 each on average. These counts move charge from anions to cations, so they compare only between sites with like neighbours, and to about 0.03 electron. In our tests such counts followed large changes of a gradient, but not always those of about 10%.", "Where the asymmetry is near 1, Vzz's sign and axis say little.", "The remaining notes are on the crystal's structure and ground state.", "Its volume ends 7% smaller than in the measured structure from which it began. The calculation leaves out thermal and zero-point expansion."]}, "run_times": {"this_property": ["r²SCAN+rVV10 single point with electric field gradients (58 atoms, 75 k-points): 49 s on 16 vCPUs (Intel Xeon).", "r²SCAN+rVV10 single point (58 atoms, 75 k-points): 46 s on 16 vCPUs (Intel Xeon).", "Together these used 25 vCPU-minutes."]}}